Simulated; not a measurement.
{"subject": "Diffusion of Cl in place of Al, with one Al vacancy, along the coincidence interface of RuAl(110) with Ti-terminated TiN(111)", "series": ["Vacancies, alone or with a guest, diffusing along the coincidence interface of RuAl(110) with Ti-terminated TiN(111), in which the moving element changes", "Diffusion of Cl in place of Al, with one Al vacancy, along interfaces of RuAl (CsCl type), in which the liner or cap changes"], "method": "Plane-wave PAW r²SCAN, at a cutoff of 510 eV, with no spin–orbit coupling, zero-point energy, tunnelling or entropy. The periodic cell has 303 sites and one defect, 8.9 Å from its images. Its size is fixed, as are the atoms at its second interface, 12.9 Å away through the RuAl and 9.5 Å on the other side. The perfect crystal's cell has 128 sites, and meshes that are about as dense. A learned potential proposed the defect's forms and the hops between them, some of several atoms at once, from 4.5 Å into the RuAl, where heights are negative, to 1.0 Å beyond the interface. The guest wasn't tried on the sites of the TiN or inside that, where it may lie lower. An optimiser of ours then relaxed on r²SCAN's forces the forms that might be lowest, and the forms and saddles of the lowest routes, aiming at 0.03 eV/Å, on 3 k-points and with a Gaussian smearing of 0.25 eV. Those runs had no spin. It passed by those of the host's hops that the potential, corrected by the case's DFT results, put about 0.3 eV or more under their route's top. Hops in which atoms pass from site to site in a ring round the cell, or that take an antisite about half its width from the rest of the defect, were left out. Each relaxed hop was traced from end to end, in steps that move no atom by more than about 1 Å, so a short one may have no points but its ends and its top. No frequencies were calculated. Each energy is a single point on 17 k-points, with a search for lower electronic states, extrapolated from a smearing of 0.15 eV. There the program solves a few k-points and interpolates to the rest, and the search's trials take a coarser mesh. The other methods are such single points on r²SCAN's deciding structures, on 17 k-points, scaled to their own volume of RuAl: PBEsol (480 eV, lengths × 0.9975) and RPBE (480 eV, lengths × 1.0131). Lengths, charges and moments are r²SCAN's. A route is a chain of hops that carries Cl on without end, at least partly along the named direction, and its migration barrier is its highest point over that defect's lowest form. A guest and its vacancy or extra atom travel together, within about half the cell's width, so routes on which they part are left out. Of the host's atoms only Al was sent from site to site, so forms and routes with antisites weren't sought, though any that turned up count. They could raise or lower the barrier. Each migration barrier counts from the lowest state in its own cell, so where the interface binds the mover it can have a higher one than the crystal and still carry more.", "known_errors": "In random cases without a gap, a second search, twice as hard and on another potential, changed the easiest direction's value by 0.03 eV on average (2% of the mean value), and by over 0.1 eV in 4 of 32, and the other direction's by 0.02 eV on average (1% of the mean value), and by over 0.1 eV in 3 of 32. In tests, mostly of metals' grain boundaries, a new search in a cell of about twice the area changed the easiest direction's value by 0.15 eV on average (8% of the mean value), and by over 0.1 eV in 7 of 12, and the other direction's by 0.13 eV on average (6% of the mean value), and by over 0.1 eV in 3 of 11. One ordered boundary or interface at 0 K isn't a real one, which is more disordered and has many routes. ", "lab_check": "This sort missed its lab check, of activation energies along wires' interfaces. Differences between liners or caps were off by 0.39 eV, or 128% of their measured size. Real liners and caps are often amorphous, and ours are crystals.", "clean_interface": {"method": "r²SCAN", "surface_cells_of_wire_and_partner": [13, 21], "angle_between_their_shortest_lattice_vectors_deg": 11.3, "wire_strain_percent": 0, "partner_principal_strains_percent": [1.7, -1.2], "wire_thickness_A": 12.9, "partner_thickness_A": 9.5, "wire_atoms_in_a_full_layer": 26, "wire_atoms_added_at_the_interface": 0, "wires_outer_layers": [{"atoms": 26, "spacing_from_the_partners_first_layer_A": 2.29}], "pairs_across_the_interface": {"Al-N": {"shortest_A": 3.57}, "Al-Ti": {"shortest_A": 2.63, "within_3.37_A": {"pairs_per_nm2": 20.8, "mean_A": 2.97}}, "Ru-N": {"shortest_A": 3.34}, "Ru-Ti": {"shortest_A": 2.37, "within_3.67_A": {"pairs_per_nm2": 28.1, "mean_A": 2.94}}}, "work_of_separation_J_m2": 4.7, "work_of_parting_one_layer_within_the_wire_J_m2": 4.18, "found_by": "learned potentials' searches over translations and the number of the wire's formula units, with the lowest forms relaxed in r²SCAN. The orientation and termination were chosen, and the interface was kept sharp."}, "doubts": ["Some of these results are doubtful; see the notes after them."], "in_the_perfect_crystal": [{"defect": "Cl in place of Al, with one Al vacancy", "searched": {"PET-MAD": {"starts": 20, "forms": 5, "paths": 10}, "r²SCAN": {"forms": 3, "paths": 2}}, "forms": [{"form": "A", "Cl": {"neighbours_A": {"Ru": [2.36, 2.36, 2.4], "Al": [2.65, 2.67, 2.67]}, "next_atom_beyond_those_A": 3.12, "Voronoi_volume_A3": 16.2, "from_the_nearest_Al_site_A": 1.17, "Bader_charge_e": -0.69, "moment_muB": 0.0}, "antisites": ["Ru on Al, 2.6 Å from the empty site"], "atoms_between_sites": ["Cl"], "element_of_the_empty_site": "Ru", "emptiest_Al_site_before_it_was_emptied": {"neighbours_A": {"Ru": [2.58, 2.58, 2.58, 2.58, 2.58, 2.58, 2.58, 2.58], "Al": [2.98, 2.98, 2.98, 2.98, 2.98, 2.98]}, "next_atom_beyond_those_A": 4.22, "Voronoi_volume_A3": 13.3}, "nearest_atom_to_that_site_now_A": 0.17, "Cl_to_that_A": 3.35, "host_atoms_well_off_their_sites": 1, "over_the_lowest_form_eV": {"r²SCAN": 0.0}}, {"form": "B", "Cl": {"neighbours_A": {"Ru": [2.26, 2.26, 2.26, 2.26]}, "next_atom_beyond_those_A": 3.06, "Voronoi_volume_A3": 14.5, "from_the_nearest_Al_site_A": 0.73, "Bader_charge_e": -0.49, "moment_muB": -0.0}, "emptiest_Al_site_before_it_was_emptied": {"neighbours_A": {"Ru": [2.58, 2.58, 2.58, 2.58, 2.58, 2.58, 2.58, 2.58], "Al": [2.98, 2.98, 2.98, 2.98, 2.98, 2.98]}, "next_atom_beyond_those_A": 4.22, "Voronoi_volume_A3": 13.3}, "nearest_atom_to_that_site_now_A": 2.26, "Cl_to_that_A": 2.26, "over_the_lowest_form_eV": {"r²SCAN": 0.78}}, {"form": "C", "Cl": {"neighbours_A": {"Ru": [2.3, 2.31, 2.33, 2.35]}, "next_atom_beyond_those_A": 2.75, "Voronoi_volume_A3": 13.2, "from_the_nearest_Al_site_A": 0.39, "Bader_charge_e": -0.54, "moment_muB": -0.01}, "emptiest_Al_site_before_it_was_emptied": {"neighbours_A": {"Ru": [2.58, 2.58, 2.58, 2.58, 2.58, 2.58, 2.58, 2.58], "Al": [2.98, 2.98, 2.98, 2.98, 2.98, 2.98]}, "next_atom_beyond_those_A": 4.22, "Voronoi_volume_A3": 13.3}, "nearest_atom_to_that_site_now_A": 2.29, "Cl_to_that_A": 4.53, "over_the_lowest_form_eV": {"r²SCAN": 1.52}}], "main_hops": [{"hop": 1, "between_forms": ["B", "B"], "atoms_that_move_A": [["Cl", 1.53]], "Cl_at_the_top": {"neighbours_A": {"Ru": [2.21, 2.21, 2.22, 2.22]}, "next_atom_beyond_those_A": 3.38, "Voronoi_volume_A3": 16.1, "Bader_charge_e": -0.52, "moment_muB": -0.0}, "top_over_its_two_ends_eV": {"r²SCAN": [0.28, 0.28]}, "top_over_the_lowest_form_eV": {"r²SCAN": 1.05}}, {"hop": 2, "between_forms": ["B", "C"], "atoms_that_move_A": [["Al", 3.02], ["Cl", 0.85]], "Cl_at_the_top": {"neighbours_A": {"Ru": [2.27, 2.27, 2.33, 2.33]}, "next_atom_beyond_those_A": 2.87, "Voronoi_volume_A3": 13.8, "Bader_charge_e": -0.51, "moment_muB": -0.0}, "top_over_its_two_ends_eV": {"r²SCAN": [2.87, 2.13]}, "top_over_the_lowest_form_eV": {"r²SCAN": 3.65}}], "lowest_route_in_any_direction": {"hops_in_a_repeat": 5, "repeat_A": 2.98, "highest_hop": 2, "migration_barrier_eV": {"r²SCAN": 3.65, "PBEsol": 3.26, "RPBE": 3.08}}}], "at_the_interface": [{"defect": "Cl in place of Al, with one Al vacancy", "searched": {"PET-MAD": {"starts": 292, "forms": 333, "paths": 502}, "r²SCAN": {"forms": 16, "paths": 11, "further_tops_looked_at": 9}}, "forms": [{"form": "A", "Cl": {"height_A": -0.58, "neighbours_A": {"Ti": [2.43, 2.48, 2.49], "Ru": [2.44]}, "next_atom_beyond_those_A": 2.83, "Voronoi_volume_A3": 17.7, "from_the_nearest_Al_site_A": 1.45}, "antisites": ["Ru on Al, 4.3 Å from the empty site"], "atoms_between_sites": ["Cl"], "element_of_the_empty_site": "Al", "emptiest_Al_site_before_it_was_emptied": {"height_A": -1.38, "neighbours_A": {"Ru": [2.47, 2.49, 2.52, 2.54, 2.6, 2.66], "Ti": [2.68], "Al": [2.8, 2.9, 2.95, 2.97]}, "next_atom_beyond_those_A": 3.32, "Voronoi_volume_A3": 14.2}, "nearest_atom_to_that_site_now_A": 0.3, "Cl_to_that_A": 3.92, "host_atoms_well_off_their_sites": 1, "over_the_lowest_form_eV": {"r²SCAN": 0.0}}, {"form": "B", "Cl": {"height_A": -0.74, "neighbours_A": {"Ti": [2.32], "Ru": [2.35]}, "next_atom_beyond_those_A": 2.59, "Voronoi_volume_A3": 17.0, "from_the_nearest_Al_site_A": 2.03, "Bader_charge_e": -0.79, "moment_muB": -0.0}, "antisites": ["Ru on Al, 4.2 Å from the empty site"], "atoms_between_sites": ["Cl"], "element_of_the_empty_site": "Al", "emptiest_Al_site_before_it_was_emptied": {"height_A": -1.26, "neighbours_A": {"Ru": [2.48, 2.53, 2.54, 2.57, 2.67, 2.67], "Ti": [2.74, 3.11], "Al": [2.86, 2.91, 2.98, 2.98]}, "next_atom_beyond_those_A": 3.26, "Voronoi_volume_A3": 14.3}, "nearest_atom_to_that_site_now_A": 0.22, "Cl_to_that_A": 3.27, "host_atoms_well_off_their_sites": 1, "over_the_lowest_form_eV": {"r²SCAN": 1.02}}, {"form": "C", "Cl": {"height_A": -0.58, "neighbours_A": {"Ti": [2.33, 2.48, 2.69], "Ru": [2.33, 2.54, 2.66, 2.9], "Al": [2.81]}, "next_atom_beyond_those_A": 2.92, "Voronoi_volume_A3": 14.2, "from_the_nearest_Al_site_A": 0.75, "Bader_charge_e": -0.77}, "emptiest_Al_site_before_it_was_emptied": {"height_A": -1.38, "neighbours_A": {"Ru": [2.47, 2.49, 2.52, 2.54, 2.6, 2.66], "Ti": [2.68], "Al": [2.8, 2.9, 2.95, 2.97]}, "next_atom_beyond_those_A": 3.32, "Voronoi_volume_A3": 14.2}, "nearest_atom_to_that_site_now_A": 2.3, "Cl_to_that_A": 4.16, "over_the_lowest_form_eV": {"r²SCAN": 2.21}}, {"form": "D", "Cl": {"height_A": -1.28, "neighbours_A": {"Ru": [2.24, 2.31, 2.33], "Ti": [2.39], "Al": [2.5, 2.64]}, "next_atom_beyond_those_A": 3.04, "Voronoi_volume_A3": 14.5, "from_the_nearest_Al_site_A": 1.18}, "antisites": ["Al on Ru, 2.7 Å from the empty site", "Ru on Al, 4.2 Å from the empty site"], "atoms_between_sites": ["Cl", "Ru", "Ru"], "element_of_the_empty_site": "Al", "emptiest_Al_site_before_it_was_emptied": {"height_A": -1.38, "neighbours_A": {"Ru": [2.47, 2.49, 2.52, 2.54, 2.6, 2.66], "Ti": [2.68], "Al": [2.8, 2.9, 2.95, 2.97]}, "next_atom_beyond_those_A": 3.32, "Voronoi_volume_A3": 14.2}, "nearest_atom_to_that_site_now_A": 0.66, "Cl_to_that_A": 3.55, "host_atoms_well_off_their_sites": 3, "over_the_lowest_form_eV": {"r²SCAN": 2.83}}, {"form": "E", "Cl": {"height_A": -0.65, "neighbours_A": {"Ti": [2.28, 2.55], "Ru": [2.29, 2.36, 2.79]}, "next_atom_beyond_those_A": 3.03, "Voronoi_volume_A3": 14.5, "from_the_nearest_Al_site_A": 0.75, "Bader_charge_e": -0.74, "moment_muB": 0.0}, "emptiest_Al_site_before_it_was_emptied": {"height_A": -3.31, "neighbours_A": {"Ru": [2.55, 2.56, 2.59, 2.6, 2.6, 2.61, 2.65, 2.74], "Al": [2.9, 2.93, 2.94, 2.95, 3.03, 3.03]}, "next_atom_beyond_those_A": 4.04, "Voronoi_volume_A3": 13.5}, "nearest_atom_to_that_site_now_A": 2.45, "Cl_to_that_A": 4.19, "over_the_lowest_form_eV": {"r²SCAN": 3.11}}], "main_hops": [{"hop": 1, "between_forms": ["D", "B"], "atoms_that_move_A": [["Ru", 3.18], ["Cl", 1.89], ["Ru", 1.63], ["Al", 1.46], ["Ru", 1.29]], "Cl_at_the_top": {"height_A": -1.37, "neighbours_A": {"Ru": [2.26, 2.35, 2.39, 2.42], "Al": [2.56, 2.66], "Ti": [2.64]}, "next_atom_beyond_those_A": 3.1, "Voronoi_volume_A3": 13.9, "Bader_charge_e": -0.82}, "top_over_its_two_ends_eV": {"r²SCAN": [1.21, 3.02]}, "top_over_the_lowest_form_eV": {"r²SCAN": 4.04}}, {"hop": 2, "between_forms": ["E", "C"], "atoms_that_move_A": [["Al", 3.12]], "Al_at_the_top": {"height_A": -2.18, "neighbours_A": {"Ru": [2.3, 2.33, 2.4, 2.42]}, "next_atom_beyond_those_A": 2.97, "Voronoi_volume_A3": 16.9, "Bader_charge_e": 1.9, "moment_muB": 0.0}, "top_over_its_two_ends_eV": {"r²SCAN": [1.59, 2.49]}, "top_over_the_lowest_form_eV": {"r²SCAN": 4.7}}], "lowest_route_along_[001]": {"hops_in_a_repeat": 21, "repeat_A": {"[001]": 2.98, "[1-10]": 8.44}, "highest_hop": 2, "migration_barrier_eV": {"r²SCAN": 4.7, "PBEsol": 4.4, "RPBE": 4.27}}, "lowest_route_along_[1-10]": {"hops_in_a_repeat": 21, "repeat_A": {"[001]": 2.98, "[1-10]": 8.44}, "highest_hop": 2, "migration_barrier_eV": {"r²SCAN": 4.7, "PBEsol": 4.4, "RPBE": 4.27}}}], "result": {"in the perfect crystal": {"migration_barrier_eV": {"r²SCAN": 3.65, "PBEsol": 3.26, "RPBE": 3.08}}, "along [001]": {"migration_barrier_eV": {"r²SCAN": 4.7, "PBEsol": 4.4, "RPBE": 4.27}}, "along [1-10]": {"migration_barrier_eV": {"r²SCAN": 4.7, "PBEsol": 4.4, "RPBE": 4.27}}, "segregation_energy_eV_negative_if_bound": {"r²SCAN": -2.76, "PBEsol": -2.8, "RPBE": -2.73}, "easiest_top_over_the_lowest_state_in_the_perfect_crystal_eV": {"r²SCAN": 1.94, "PBEsol": 1.6, "RPBE": 1.53}, "easiest_direction_less_the_perfect_crystal_eV": {"r²SCAN": 1.05, "PBEsol": 1.14, "RPBE": 1.18}, "agreement": "The methods agree on the sign. In r²SCAN, PBEsol and RPBE the migration barrier is higher along the interface. They span 0.13 eV, or 11% of the largest.", "with_the_segregation_energy_counted": {"about": "That difference plus the segregation energy is the change in the activation energy of the flux that this defect carries, while it's dilute and in equilibrium with the perfect crystal. A strongly bound one soon fills its sites, and then gains less. Another defect may carry more.", "easiest_direction_less_the_perfect_crystal_eV": {"r²SCAN": -1.71, "PBEsol": -1.66, "RPBE": -1.55}, "agreement": "The methods agree on the sign. In r²SCAN, PBEsol and RPBE that flux has a lower activation energy along the interface. They span 0.16 eV, or 9% of the largest."}, "log10_rates": {"about": "The common logarithm of (kT/h) exp(−E/kT), per second, with that migration barrier as E. The prefactor is assumed, and entropies and correlation are left out, so it may be off by a few powers of ten. It's for a defect that is already there.", "at_100_C": {"easiest direction": {"r²SCAN": -50.6, "PBEsol": -46.5, "RPBE": -44.8, "spread": 5.8}, "perfect crystal": {"r²SCAN": -36.4, "PBEsol": -31.1, "RPBE": -28.7, "spread": 7.7}}, "at_400_C": {"easiest direction": {"r²SCAN": -22.0, "PBEsol": -19.8, "RPBE": -18.8, "spread": 3.2}, "perfect crystal": {"r²SCAN": -14.2, "PBEsol": -11.3, "RPBE": -9.9, "spread": 4.3}}}}, "structures": {"of": "Cl in place of Al, with one Al vacancy, at the interface, relaxed in r²SCAN", "cell_A": [[-2.9827, 8.4365, 0.0], [-17.8964, -4.2182, 0.0], [0.049, 0.2962, 22.4024]], "interface_at_z_A": 11.2, "symbols": "Ru Ru Ru Ru Ru Ru Ru Ru Ru Ru Ru Ru Ru N N N N N N N N N N N N N N N N N N N N N Ti Ti Ti Ti Ti Ti Ti Ti Ti Ti Ti Ti Ti Ti Ti Ti Ti Ti Ti Ti Ti Al Al Al Al Al Al Al Al Al Al Al Al Al Ru Ru Ru Ru Ru Ru Ru Ru Ru Ru Ru Ru Ru Ru Ru Ru Ru Ru Ru Ru Ru Ru Ru Ru Ru Ru Ru Ru Ru Ru Ru Ru Ru Ru Ru Ru Ru Ru Ru Ru Ru Ru Ru Ru Ru Ru Ru Ru Ru Ru Ru Ru Ru Ru Ru Ru Ru Ru Ru Ru Ru Ru Ru Ru Ru Ti Ti Ti Ti Ti Ti Ti Ti Ti Ti Ti Ti Ti Ti Ti Ti Ti Ti Ti Ti Ti N N N N N N N N N N N N N N N N N N N N N Ti Ti Ti Ti Ti Ti Ti Ti Ti Ti Ti Ti Ti Ti Ti Ti Ti Ti Ti Ti Ti N N N N N N N N N N N N N N N N N N N N N Ti Ti Ti Ti Ti Ti Ti Ti Ti Ti Ti Ti Ti Ti Ti Ti Ti Ti Ti Ti Ti Al Al Al Al Al Al Al Al Al Al Al Al Al Al Al Al Al Al Al Al Al Al Al Al Al Al Al Al Al Al Al Al Al Al Al Al Al Al Al Al Al Al Al Al Al Al Al Al Al Al Al Al Al Al Al Al Al Al Al Al Al Al Al Cl", "lowest_form_A": [[2.46, -3.58, 21.7], [2.43, 0.59, 21.65], [5.5, -3.69, 21.69], [5.54, 0.42, 21.64], [8.54, -3.8, 21.67], [8.69, 0.41, 21.73], [11.52, -3.85, 21.67], [11.71, 0.44, 21.82], [14.39, -3.86, 21.79], [14.58, 0.6, 21.77], [17.24, -3.67, 21.85], [17.43, 0.62, 21.72], [20.23, -3.58, 21.75], [9.23, -0.11, 18.36], [12.22, -0.7, 18.42], [15.25, -1.31, 18.45], [4.32, -1.76, 18.39], [7.28, -2.34, 18.38], [10.26, -2.91, 18.4], [13.26, -3.51, 18.44], [16.29, -4.15, 18.46], [17.26, 0.86, 18.39], [2.36, -3.97, 18.36], [5.34, -4.56, 18.34], [8.31, -5.13, 18.35], [11.27, -5.74, 18.42], [11.25, 2.1, 18.47], [14.26, 1.48, 18.45], [18.28, -1.94, 18.45], [3.39, -6.77, 18.4], [6.34, -7.37, 18.36], [6.27, 0.48, 18.34], [16.31, 3.66, 18.43], [1.38, -1.17, 18.41], [7.88, 1.0, 19.54], [10.84, 0.4, 19.61], [13.87, -0.18, 19.61], [3.0, -0.6, 19.55], [5.92, -1.18, 19.51], [8.88, -1.78, 19.5], [11.91, -2.39, 19.59], [14.98, -3.02, 19.61], [15.96, 1.95, 19.55], [18.94, 1.32, 19.56], [4.02, -3.47, 19.6], [6.99, -4.0, 19.59], [9.95, -4.54, 19.56], [12.9, -5.14, 19.56], [12.93, 2.61, 19.59], [16.93, -0.79, 19.58], [20.0, -1.41, 19.52], [5.09, -6.22, 19.53], [7.98, -6.8, 19.52], [18.03, -3.61, 19.62], [17.98, 4.23, 19.57], [4.03, -1.59, 21.94], [6.95, -5.81, 21.9], [7.13, -1.67, 21.92], [10.02, -5.96, 21.93], [10.15, -1.69, 21.92], [10.09, 2.45, 22.09], [13.08, -1.67, 21.99], [12.99, 2.6, 22.22], [15.88, -1.57, 22.02], [15.89, 2.76, 22.1], [18.79, -1.5, 21.97], [0.96, -1.46, 21.97], [3.88, -5.7, 21.92], [2.44, -1.86, 1.56], [5.42, -6.1, 1.53], [5.47, -1.92, 1.54], [8.44, -6.16, 1.53], [8.48, -1.95, 1.56], [11.44, -6.19, 1.6], [11.45, -1.95, 1.6], [11.42, 2.26, 1.74], [14.4, -1.92, 1.65], [14.41, 2.34, 1.74], [17.36, -1.88, 1.63], [17.36, 2.37, 1.64], [2.43, -6.07, 1.59], [2.45, 0.2, 3.64], [5.43, -4.02, 3.62], [5.45, 0.19, 3.63], [8.44, -4.03, 3.61], [8.41, 0.18, 3.68], [11.4, -4.03, 3.68], [11.41, 0.18, 3.74], [14.38, -4.03, 3.75], [14.4, 0.19, 3.76], [17.36, -4.02, 3.75], [17.37, 0.2, 3.71], [20.35, -4.01, 3.71], [2.43, -4.01, 3.66], [5.43, -6.14, 5.79], [5.4, -1.92, 5.78], [8.42, -6.12, 5.75], [8.38, -1.88, 5.79], [11.36, -6.12, 5.85], [11.37, -1.9, 5.85], [11.37, 2.31, 5.9], [14.37, -1.92, 5.89], [14.38, 2.28, 5.91], [17.37, -1.95, 5.88], [17.38, 2.26, 5.87], [2.45, -6.17, 5.83], [2.45, -1.94, 5.83], [5.37, -4.05, 7.78], [5.32, 0.22, 7.91], [8.33, -3.96, 7.8], [8.33, 0.25, 7.94], [11.33, -3.97, 7.91], [11.32, 0.22, 7.97], [14.35, -4.01, 7.99], [14.34, 0.17, 7.97], [17.38, -4.08, 7.98], [17.39, 0.1, 7.96], [20.38, -4.14, 7.92], [2.51, -4.15, 7.94], [2.54, 0.12, 7.93], [5.29, -1.97, 10.15], [8.4, -5.95, 10.13], [8.13, -1.82, 10.11], [11.29, -5.98, 10.25], [11.17, -1.85, 10.19], [11.32, 2.36, 10.26], [14.32, -1.88, 10.27], [14.37, 2.23, 10.23], [17.45, -2.06, 10.26], [17.41, 2.06, 10.21], [2.66, -6.38, 10.15], [2.49, -2.26, 10.2], [4.11, -4.35, 10.03], [12.94, 2.61, 12.34], [15.9, 2.08, 12.32], [18.89, 1.53, 12.33], [8.05, 0.99, 12.32], [11.05, 0.4, 12.42], [14.01, -0.19, 12.41], [16.94, -0.77, 12.36], [19.86, -1.37, 12.35], [3.02, -0.6, 12.27], [6.09, -1.22, 12.3], [9.1, -1.78, 12.3], [12.06, -2.37, 12.37], [14.95, -3.0, 12.4], [17.84, -3.59, 12.37], [17.83, 4.28, 12.37], [4.0, -3.32, 12.28], [7.06, -3.96, 12.35], [10.06, -4.66, 12.35], [12.99, -5.28, 12.36], [4.87, -6.16, 12.23], [8.06, -6.8, 12.39], [12.65, 0.96, 13.54], [15.61, 0.38, 13.53], [18.56, -0.2, 13.49], [7.72, -0.68, 13.51], [10.71, -1.26, 13.56], [13.67, -1.85, 13.58], [16.59, -2.44, 13.56], [19.52, -3.03, 13.5], [2.67, -2.22, 13.51], [5.68, -2.86, 13.46], [8.71, -3.47, 13.45], [11.67, -4.07, 13.5], [14.61, -4.68, 13.56], [14.59, 3.18, 13.57], [17.57, 2.6, 13.54], [3.64, -5.02, 13.46], [6.64, -5.66, 13.4], [9.7, -6.3, 13.49], [9.68, 1.53, 13.52], [1.66, 0.58, 13.41], [4.69, -0.08, 13.44], [11.32, 2.08, 14.74], [14.28, 1.5, 14.73], [17.26, 0.92, 14.71], [6.34, 0.47, 14.69], [9.33, -0.12, 14.73], [12.32, -0.71, 14.77], [15.29, -1.32, 14.76], [18.25, -1.91, 14.72], [1.36, -1.07, 14.68], [4.36, -1.72, 14.66], [7.36, -2.35, 14.66], [10.32, -2.94, 14.69], [13.28, -3.53, 14.75], [16.25, -4.13, 14.77], [16.26, 3.72, 14.74], [2.33, -3.9, 14.68], [5.32, -4.54, 14.65], [8.32, -5.14, 14.68], [11.31, -5.76, 14.7], [3.34, -6.74, 14.66], [6.3, -7.34, 14.62], [10.96, 0.43, 15.98], [13.95, -0.17, 16.0], [16.93, -0.78, 15.98], [5.99, -1.21, 15.91], [8.98, -1.8, 15.94], [11.96, -2.4, 15.98], [14.94, -2.99, 16.01], [17.92, -3.59, 15.99], [18.92, 1.43, 15.94], [4.01, -3.41, 15.92], [6.98, -4.01, 15.91], [9.97, -4.61, 15.94], [12.96, -5.2, 15.98], [12.95, 2.64, 16.01], [15.93, 2.04, 15.98], [19.92, -1.39, 15.94], [5.01, -6.22, 15.91], [7.98, -6.82, 15.9], [7.98, 1.02, 15.94], [17.92, 4.24, 15.95], [3.01, -0.59, 15.91], [9.62, 1.56, 17.23], [12.59, 0.98, 17.26], [15.58, 0.35, 17.24], [4.65, -0.05, 17.15], [7.62, -0.66, 17.15], [10.61, -1.25, 17.19], [13.62, -1.86, 17.24], [16.62, -2.46, 17.27], [17.61, 2.54, 17.21], [2.68, -2.3, 17.19], [5.66, -2.87, 17.18], [8.62, -3.46, 17.18], [11.6, -4.05, 17.22], [14.6, -4.67, 17.24], [14.62, 3.16, 17.25], [18.57, -0.27, 17.21], [3.68, -5.09, 17.16], [6.67, -5.68, 17.14], [9.64, -6.27, 17.17], [19.6, -3.08, 17.22], [1.69, 0.54, 17.19], [3.95, 0.21, 1.5], [6.95, -4.04, 1.5], [6.98, 0.16, 1.51], [9.96, -4.07, 1.51], [9.98, 0.14, 1.61], [12.9, -4.05, 1.61], [12.96, 0.18, 1.67], [15.85, -4.01, 1.68], [15.9, 0.22, 1.63], [18.83, -3.96, 1.63], [18.84, 0.26, 1.55], [3.91, -8.18, 1.54], [3.93, -3.98, 1.51], [6.92, -6.14, 3.65], [6.93, -1.92, 3.66], [9.92, -6.14, 3.68], [9.92, -1.92, 3.71], [9.89, 2.29, 3.79], [12.9, -1.92, 3.77], [12.89, 2.3, 3.84], [15.88, -1.92, 3.78], [15.9, 2.31, 3.81], [18.85, -1.91, 3.74], [0.96, -1.9, 3.74], [3.94, -6.12, 3.69], [3.94, -1.91, 3.66], [6.93, -4.01, 5.66], [6.88, 0.2, 5.79], [9.89, -4.0, 5.75], [9.87, 0.21, 5.82], [12.87, -4.01, 5.84], [12.87, 0.19, 5.86], [15.86, -4.04, 5.87], [15.88, 0.17, 5.86], [18.86, -4.06, 5.83], [18.87, 0.16, 5.8], [1.0, 0.17, 5.8], [3.9, -4.04, 5.71], [3.94, 0.2, 5.71], [6.83, -1.85, 7.86], [9.84, -6.09, 7.92], [9.81, -1.85, 7.92], [9.84, 2.35, 8.01], [12.83, -1.89, 8.01], [12.86, 2.3, 8.02], [15.87, -1.96, 8.02], [15.88, 2.21, 8.0], [18.89, -2.03, 7.98], [1.01, -2.04, 7.96], [3.92, -1.97, 7.94], [6.96, -6.09, 7.8], [6.73, 0.29, 9.95], [9.72, -3.85, 9.82], [9.72, 0.27, 10.01], [12.81, -3.91, 9.97], [12.75, 0.22, 10.0], [15.91, -4.07, 10.02], [15.82, 0.12, 9.97], [18.98, -4.24, 9.99], [18.9, -0.04, 9.97], [1.0, -0.13, 9.9], [3.99, -6.26, 7.9], [6.79, -3.99, 9.73], [3.38, 1.23, 10.62]], "top_of_the_easiest_route_A": [[2.46, -3.58, 21.7], [2.43, 0.59, 21.65], [5.5, -3.69, 21.69], [5.54, 0.42, 21.64], [8.54, -3.8, 21.67], [8.69, 0.41, 21.73], [11.52, -3.85, 21.67], [11.71, 0.44, 21.82], [14.39, -3.86, 21.79], [14.58, 0.6, 21.77], [17.24, -3.67, 21.85], [17.43, 0.62, 21.72], [20.23, -3.58, 21.75], [9.23, -0.11, 18.36], [12.22, -0.7, 18.42], [15.25, -1.31, 18.45], [4.32, -1.76, 18.39], [7.28, -2.34, 18.38], [10.26, -2.91, 18.4], [13.26, -3.51, 18.44], [16.29, -4.15, 18.46], [17.26, 0.86, 18.39], [2.36, -3.97, 18.36], [5.34, -4.56, 18.34], [8.31, -5.13, 18.35], [11.27, -5.74, 18.42], [11.25, 2.1, 18.47], [14.26, 1.48, 18.45], [18.28, -1.94, 18.45], [3.39, -6.77, 18.4], [6.34, -7.37, 18.36], [6.27, 0.48, 18.34], [16.31, 3.66, 18.43], [1.38, -1.17, 18.41], [7.88, 1.0, 19.54], [10.84, 0.4, 19.61], [13.87, -0.18, 19.61], [3.0, -0.6, 19.55], [5.92, -1.18, 19.51], [8.88, -1.78, 19.5], [11.91, -2.39, 19.59], [14.98, -3.02, 19.61], [15.96, 1.95, 19.55], [18.94, 1.32, 19.56], [4.02, -3.47, 19.6], [6.99, -4.0, 19.59], [9.95, -4.54, 19.56], [12.9, -5.14, 19.56], [12.93, 2.61, 19.59], [16.93, -0.79, 19.58], [20.0, -1.41, 19.52], [5.09, -6.22, 19.53], [7.98, -6.8, 19.52], [18.03, -3.61, 19.62], [17.98, 4.23, 19.57], [4.03, -1.59, 21.94], [6.95, -5.81, 21.9], [7.13, -1.67, 21.92], [10.02, -5.96, 21.93], [10.15, -1.69, 21.92], [10.09, 2.45, 22.09], [13.08, -1.67, 21.99], [12.99, 2.6, 22.22], [15.88, -1.57, 22.02], [15.89, 2.76, 22.1], [18.79, -1.5, 21.97], [0.96, -1.46, 21.97], [3.88, -5.7, 21.92], [2.44, -1.84, 1.56], [5.43, -6.08, 1.53], [5.48, -1.89, 1.54], [8.45, -6.14, 1.53], [8.48, -1.93, 1.56], [11.44, -6.16, 1.6], [11.45, -1.92, 1.6], [11.43, 2.29, 1.74], [14.4, -1.89, 1.64], [14.41, 2.37, 1.74], [17.35, -1.85, 1.62], [17.36, 2.4, 1.64], [2.42, -6.04, 1.58], [2.46, 0.24, 3.63], [5.44, -3.98, 3.6], [5.46, 0.24, 3.61], [8.44, -3.98, 3.61], [8.42, 0.23, 3.67], [11.41, -3.98, 3.68], [11.42, 0.23, 3.74], [14.38, -3.98, 3.75], [14.4, 0.24, 3.75], [17.36, -3.97, 3.75], [17.36, 0.27, 3.68], [20.35, -3.96, 3.68], [2.44, -3.96, 3.63], [5.45, -6.08, 5.73], [5.36, -1.84, 5.82], [8.43, -6.02, 5.78], [8.39, -1.81, 5.79], [11.38, -6.04, 5.85], [11.38, -1.82, 5.85], [11.38, 2.38, 5.9], [14.38, -1.85, 5.89], [14.4, 2.35, 5.91], [17.37, -1.88, 5.86], [17.38, 2.35, 5.86], [2.45, -6.1, 5.79], [2.52, -1.86, 5.91], [5.41, -3.92, 7.69], [5.38, 0.36, 7.84], [8.36, -3.84, 7.8], [8.35, 0.36, 7.92], [11.35, -3.87, 7.93], [11.34, 0.32, 7.96], [14.37, -3.92, 7.99], [14.36, 0.26, 7.97], [17.38, -4.01, 7.97], [17.4, 0.19, 7.97], [20.43, -4.03, 7.92], [2.34, -4.15, 7.72], [2.55, 0.14, 7.78], [5.29, -1.59, 10.19], [8.36, -5.76, 10.16], [8.14, -1.67, 10.12], [11.31, -5.87, 10.26], [11.21, -1.72, 10.2], [11.34, 2.47, 10.25], [14.35, -1.78, 10.28], [14.38, 2.33, 10.22], [17.5, -1.92, 10.26], [17.39, 2.13, 10.24], [2.61, -6.16, 10.01], [2.15, -1.48, 10.24], [5.47, -5.82, 9.99], [12.94, 2.62, 12.33], [15.9, 2.08, 12.32], [18.87, 1.48, 12.39], [8.05, 0.98, 12.35], [11.04, 0.4, 12.42], [14.0, -0.2, 12.4], [16.92, -0.79, 12.36], [19.82, -1.41, 12.31], [3.04, -0.64, 12.37], [6.08, -1.22, 12.36], [9.09, -1.79, 12.31], [12.04, -2.39, 12.38], [14.92, -3.02, 12.39], [17.82, -3.61, 12.38], [17.86, 4.22, 12.37], [3.98, -3.39, 12.18], [7.04, -4.04, 12.31], [10.04, -4.7, 12.35], [12.97, -5.28, 12.36], [4.96, -6.22, 12.38], [8.01, -6.84, 12.31], [12.64, 0.96, 13.54], [15.6, 0.37, 13.53], [18.55, -0.23, 13.5], [7.73, -0.69, 13.52], [10.7, -1.27, 13.56], [13.65, -1.86, 13.58], [16.57, -2.46, 13.54], [19.52, -3.06, 13.5], [2.7, -2.28, 13.49], [5.67, -2.9, 13.43], [8.69, -3.49, 13.44], [11.65, -4.08, 13.51], [14.6, -4.69, 13.57], [14.58, 3.17, 13.57], [17.57, 2.57, 13.56], [3.63, -5.07, 13.44], [6.66, -5.7, 13.45], [9.67, -6.32, 13.48], [9.67, 1.53, 13.52], [1.68, 0.52, 13.51], [4.71, -0.1, 13.5], [11.31, 2.08, 14.73], [14.27, 1.49, 14.73], [17.24, 0.89, 14.73], [6.34, 0.47, 14.7], [9.33, -0.13, 14.73], [12.31, -0.72, 14.77], [15.28, -1.33, 14.76], [18.25, -1.93, 14.71], [1.36, -1.12, 14.73], [4.37, -1.78, 14.66], [7.36, -2.37, 14.66], [10.32, -2.95, 14.7], [13.27, -3.54, 14.75], [16.24, -4.14, 14.77], [16.26, 3.7, 14.74], [2.35, -3.95, 14.67], [5.32, -4.55, 14.65], [8.32, -5.16, 14.67], [11.32, -5.77, 14.71], [3.33, -6.77, 14.68], [6.33, -7.37, 14.68], [10.96, 0.42, 15.99], [13.94, -0.18, 16.0], [16.92, -0.8, 15.98], [5.99, -1.22, 15.92], [8.97, -1.81, 15.94], [11.96, -2.4, 15.98], [14.94, -2.99, 16.01], [17.92, -3.6, 15.99], [18.92, 1.4, 15.95], [4.01, -3.43, 15.91], [6.98, -4.02, 15.91], [9.97, -4.61, 15.94], [12.95, -5.21, 15.98], [12.95, 2.63, 16.01], [15.93, 2.03, 15.99], [19.92, -1.41, 15.94], [5.0, -6.23, 15.92], [7.99, -6.83, 15.92], [7.98, 1.01, 15.94], [17.92, 4.22, 15.96], [3.02, -0.61, 15.93], [9.61, 1.56, 17.23], [12.59, 0.97, 17.26], [15.58, 0.34, 17.24], [4.65, -0.07, 17.16], [7.62, -0.67, 17.15], [10.61, -1.26, 17.19], [13.61, -1.86, 17.24], [16.61, -2.46, 17.27], [17.61, 2.54, 17.21], [2.69, -2.3, 17.19], [5.66, -2.88, 17.19], [8.62, -3.46, 17.18], [11.6, -4.06, 17.22], [14.6, -4.67, 17.24], [14.62, 3.16, 17.25], [18.57, -0.28, 17.2], [3.68, -5.1, 17.16], [6.67, -5.69, 17.15], [9.64, -6.28, 17.17], [19.59, -3.08, 17.22], [1.69, 0.54, 17.2], [3.95, 0.23, 1.48], [6.96, -4.02, 1.49], [6.99, 0.18, 1.5], [9.96, -4.04, 1.51], [9.98, 0.16, 1.6], [12.91, -4.03, 1.6], [12.96, 0.2, 1.67], [15.85, -3.98, 1.68], [15.89, 0.25, 1.61], [18.82, -3.93, 1.62], [18.84, 0.28, 1.53], [3.92, -8.15, 1.53], [3.94, -3.96, 1.5], [6.95, -6.08, 3.63], [6.92, -1.87, 3.68], [9.92, -6.09, 3.69], [9.93, -1.87, 3.71], [9.9, 2.35, 3.79], [12.9, -1.87, 3.77], [12.9, 2.35, 3.84], [15.88, -1.86, 3.77], [15.88, 2.37, 3.8], [18.84, -1.86, 3.72], [0.99, -1.85, 3.75], [3.94, -6.08, 3.66], [3.95, -1.86, 3.66], [6.94, -3.94, 5.65], [6.91, 0.28, 5.74], [9.91, -3.92, 5.75], [9.88, 0.28, 5.81], [12.88, -3.94, 5.84], [12.88, 0.27, 5.86], [15.87, -3.96, 5.86], [15.89, 0.24, 5.86], [18.88, -3.98, 5.85], [18.8, 0.26, 5.7], [0.97, 0.25, 5.74], [3.93, -4.0, 5.65], [3.98, 0.3, 5.68], [6.84, -1.72, 7.86], [9.86, -5.96, 7.94], [9.83, -1.74, 7.93], [9.86, 2.45, 8.01], [12.85, -1.8, 8.01], [12.86, 2.38, 8.02], [15.88, -1.87, 8.02], [15.91, 2.32, 8.0], [18.84, -2.0, 7.97], [0.95, -1.93, 7.94], [4.03, -6.12, 7.8], [3.98, 0.51, 9.86], [6.92, -5.99, 7.83], [6.78, 0.5, 9.94], [9.76, -3.71, 9.85], [9.74, 0.39, 10.0], [12.85, -3.81, 9.99], [12.77, 0.33, 9.99], [15.95, -3.97, 10.02], [15.83, 0.21, 9.98], [18.98, -4.11, 9.96], [19.06, 0.19, 9.96], [3.72, -2.86, 9.02], [6.75, -3.71, 9.71], [1.25, 0.72, 10.58]]}, "notes_on_the_results": {"doubts": ["For Cl in place of Al, with one Al vacancy, at the interface: its lowest form has an atom on another element's site, and might come apart. Such forms weren't sought systematically, so other cells may have one that was missed. In r²SCAN, at the relaxations' settings, it lies 1.59 eV under the lowest relaxed form with none, from which its barriers would be that much lower. The relaxed hops of its routes don't pass that form, so its barriers assume equilibrium between the forms, and leaving it may take more.", "For Cl in place of Al, with one Al vacancy, at the interface: its route along [001] passes a form with an atom on another element's site, and such routes weren't sought systematically.", "For Cl in place of Al, with one Al vacancy, at the interface: its route along [1-10] passes a form with an atom on another element's site, and such routes weren't sought systematically.", "For Cl in place of Al, with one Al vacancy, in the perfect crystal: its lowest form has an atom on another element's site, and might come apart. Such forms weren't sought systematically, so other cells may have one that was missed. In r²SCAN, at the relaxations' settings, it lies 0.61 eV under the lowest relaxed form with none, from which its barriers would be that much lower. Its routes don't pass that form, so its barriers assume equilibrium between the forms, and leaving it may take more.", "For Cl in place of Al, with one Al vacancy, in the perfect crystal: the final single point at its lowest form is magnetic, which lowers it by 0.18 eV in r²SCAN, and it wasn't relaxed in that state.", "At the interface a lone Al vacancy's lowest form has antisites in r²SCAN. Those weren't sought systematically beside the guest, so the pair may be only metastable, and its values don't compare with that vacancy's.", "In the perfect crystal a lone Al vacancy's lowest form has antisites in r²SCAN. Those weren't sought systematically beside the guest, so the pair may be only metastable, and its values don't compare with that vacancy's."]}, "run_times": ["search for forms and paths on the learned potential PET-MAD (302 atoms): 20,252 s on 16 vCPUs (AMD EPYC 9755).", "r²SCAN relaxations of forms, paths and saddles in the DFT code, 14 runs (302 atoms): 22 to 196 s each on one H100.", "force constants on the learned potential PET-MAD, from which DFT's optimiser starts, 11 runs (302 atoms): 111 to 753 s each on 8 vCPUs (AMD EPYC 9755).", "search for forms and paths on the learned potential PET-MAD, 9 runs (127 to 302 atoms): 2 to 3,219 s each on 8 vCPUs (AMD EPYC 9755, Intel Xeon).", "r²SCAN single point, with a search for lower electronic states, in the DFT code, 12 runs (127 to 302 atoms): 52 to 135 s each on one H100.", "PBEsol stresses of the perfect crystal, for its lattice, in the DFT code (2 atoms): 5 s on 16 vCPUs (AMD EPYC).", "PBEsol single point, with a search for lower electronic states, in the DFT code, 4 runs (127 to 302 atoms): 24 to 47 s each on one H100.", "RPBE stresses of the perfect crystal, for its lattice, in the DFT code (2 atoms): 5 s on 16 vCPUs (AMD EPYC).", "RPBE single point, with a search for lower electronic states, in the DFT code, 4 runs (127 to 302 atoms): 23 to 48 s each on one H100.", "r²SCAN single point, with a search for lower electronic states, in the DFT code (303 atoms): 91 s on one H200.", "PBEsol single point, with a search for lower electronic states, in the DFT code, 2 runs (128 to 303 atoms): 22 to 64 s each on one H200.", "RPBE single point, with a search for lower electronic states, in the DFT code, 2 runs (128 to 303 atoms): 21 to 47 s each on one H200.", "r²SCAN relaxations of forms, paths and saddles in the DFT code, 5 runs (127 atoms): 484 to 1,248 s each on 8 vCPUs (AMD EPYC 9755).", "r²SCAN single point, with a search for lower electronic states, in the DFT code (128 atoms): 307 s on 16 vCPUs (AMD EPYC)."]}